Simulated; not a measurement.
{"formula": "MnRh5Pt6", "space_group": "Immm", "property": "orbital make-up of the electronic states", "method": {"name": "r²SCAN, with Löwdin's projections of the states", "program": "our DFT code", "known_error": "In our tests on 61 crystals, our DFT code and VASP agreed within 0.05 eV on a centre and 1 point on a share nine times in ten, but another choice of orbitals often changes a share by 10 to 60% of itself, and typically moves a centre by 0.1 eV, or by 0.3 for an early metal's d and 0.7 for a metal's p."}, "notes": ["Our DFT code projects the states on free atoms' orbitals, made orthogonal by Löwdin's method, and our own script averages over energy, so counts and shares are approximate.", "A shell's centre is the mean energy of the middle 80% of its filled states, over all its element's atoms, and its marks are the means around their 10% and 90% points. Its count includes its share of the bonds, so a formally empty shell has one too.", "Energies are from the Fermi level, and states are counted down to −12 eV. A shell may have gaps between its marks, so its centre is a mean and needn't be a level. Weight in a distant band can pull a mark far out, and the centre too.", "Densities of states are of both spins, and are converged to about 5%, except beside narrow peaks and in dips. Those at the Fermi level are averaged over about 0.1 eV, so beside a steep edge they take in its tail.", "The rest of the states lies in shells that aren't named, such as most elements' outer s, or in no orbital, as between the atoms. Most metals' empty p shells aren't projected on, so their neighbours' counts and shares take in part of that weight.", "These states are calculated without spin–orbit coupling, which would split Pt 5d.", "The remaining notes are on the crystal's structure and ground state.", "The magnetic orders were compared without spin–orbit coupling, which is strong on Rh, and can change which is lowest.", "r²SCAN can give a metal moments that are too large, or that the real one lacks, and can choose the wrong order."], "structure": {"cell": {"a": 3.87, "b": 7.773, "c": 11.604}, "sites": [["Mn", "2a", 0, 0, 0], ["Rh", "2d", 0.5, 0, 0.5], ["Rh", "4i", 0, 0, 0.3362], ["Rh", "4j", 0.5, 0, 0.1659], ["Pt", "4h", 0, 0.2527, 0.5], ["Pt", "8l", 0, 0.2475, 0.1669]], "relaxed_in": "r²SCAN", "starting_structure": "a calculated one from the Alexandria database"}, "values": {"filled_shells": {"Mn 3d": {"electrons_per_atom": 5.5, "centre_eV": -2.9, "lower_mark_eV": -5.3, "upper_mark_eV": -1.0}, "Rh 4d": {"electrons_per_atom": 8.2, "centre_eV": -2.77, "lower_mark_eV": -5.7, "upper_mark_eV": -0.5}, "Pt 5d": {"electrons_per_atom": 8.9, "centre_eV": -3.81, "lower_mark_eV": -6.1, "upper_mark_eV": -1.0}}, "states_at_the_fermi_level_per_eV_per_atom": 1.17, "mean_states_per_eV_per_atom_in_ranges_from_the_fermi_level": {"−1.5 to 0 eV": 1.23, "−0.3 to 0 eV": 1.16, "0 to 0.3 eV": 1.35, "0 to 1.5 eV": 0.73}, "shares_at_the_fermi_level_percent": {"Rh 4d": 53, "Pt 5d": 40, "Mn 3d": 2, "the rest": 5}, "states_at_the_fermi_level_per_eV_per_atom_of_its_element": {"Mn 3d": 0.34, "Rh 4d": 1.49, "Pt 5d": 0.94}}, "ground_state": {"method": "r²SCAN", "program": "our DFT code", "energy_above_hull_meV_per_atom": 37, "magnetic_order": "antiferromagnetic"}, "notes_on_the_results": {"notes": ["Within 1.5 eV of the Fermi level the density of states, per eV and atom and averaged over about 0.1 eV, is highest (1.41) at +0.25 eV. Within 1.5 eV of the Fermi level it is lowest (0.29) at the upper end of that range."]}, "run_times": {"this_property": ["Our DFT code, r²SCAN single point with density of states (24 atoms, 135 k-points, 918-point k-mesh for the density of states, spin-polarised): 3.6 min on 16 vCPUs (Intel Xeon)."]}}